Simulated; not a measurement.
{"formula": "ZnIn2Te3Se", "space_group": "P1", "property": "point defect", "of": {"defect": "Zn vacancy"}, "method": {"name": "HSE06 supercell at one k-point, with the atoms held where r²SCAN+rVV10 left them after a search in PBEsol, and corrected for its size", "program": "VASP 6.6.1, with our DFT code for the band gap and the permittivities, and pydefect 0.10.1 for the correction", "known_error": "This sort of defect wasn't checked systematically, but donors' levels deeper than 0.1 eV were 0.3 eV from measured ones on average, and anion vacancies' 0.5 eV; it binds localised holes less deeply than our study in r²SCAN, by up to 2 eV in the widest gaps."}, "notes": ["Charges from +4 to −2 were calculated, in a supercell of 49 atoms whose images lie 11.3 Å apart. There, at one mean-value k-point, away from Γ, VASP relaxed 51 defect structures with PBEsol, and then, with r²SCAN+rVV10, the best at each charge that the defect held. A relaxation stops, often at its first step in the second functional, once it is predicted to gain under 4 meV more in the first or 8 meV in the second, and that gain is counted. One that runs out of steps may have up to 50 meV left. The size correction (after Kumagai and Oba) uses a static permittivity of 11.1 to 11.8 by axis.", "Only the nearest neighbours are listed, so longer bonds may be left out.", "The remaining notes are on the crystal's structure and ground state.", "The gap in r²SCAN+rVV10 is typically 20 to 30% too narrow, by our tests.", "With spin–orbit coupling a gap in r²SCAN+rVV10 is usually too narrow, so it needn't be nearer the real one than the gap without."], "caution": "Some of these results are doubtful; see the notes after them.", "values": {"host_band_gap_eV": 1.64, "stable_charges": null, "transition_levels": [{"charges": "0/-1", "above_valence_band_eV": null, "below_conduction_band_eV": null}, {"charges": "-1/-2", "above_valence_band_eV": 0.79, "below_conduction_band_eV": 0.86}]}, "structure": {"cell": {"a": 6.047, "b": 6.06, "c": 7.409, "alpha": 65.96, "beta": 65.98, "gamma": 89.43}, "sites": [["Zn", "1a", 0, 0, 0], ["In", "1a", 0.2355, 0.7572, 0.4841], ["In", "1a", 0.4818, 0.5195, 0.9975], ["Te", "1a", 0.393, 0.3567, 0.7263], ["Te", "1a", 0.6425, 0.1416, 0.2621], ["Te", "1a", 0.8585, 0.9348, 0.7283], ["Se", "1a", 0.0877, 0.6283, 0.247]], "relaxed_in": "r²SCAN+rVV10", "starting_structure": "a calculated one from the Open Quantum Materials Database"}, "ground_state": {"method": "r²SCAN+rVV10", "program": "our DFT code", "energy_above_hull_meV_per_atom": 9, "magnetic_order": "none"}, "notes_on_the_results": {"notes": ["VASP then ran HSE06 on six of the defect's structures and on the perfect cell, with the atoms held. Those are the states that were stable in r²SCAN or might become so, and the hybrid hasn't tested any other charge. The valence-band top is the perfect cell's highest level, moved by r²SCAN's step from its k-point to the true top, and the gap of 1.6 eV is HSE06's by our DFT code. These values leave out spin–orbit coupling, which narrows the ground state's gap by 0.21 eV.", "A carrier that is widely spread in r²SCAN isn't shown to be localised in the hybrid. In so small a cell its exchange with itself and the size correction then make its level too deep, so that isn't settled. In our tests such acceptors came out 0.15 to 0.35 eV deeper than measured.", "A charge of +2 isn't counted, since its last carriers may belong to the host, and stay near the defect only in so small a cell. But it may be a real state of the defect.", "A hybrid can put a charge's structures and spins in another order than r²SCAN+rVV10 does, and tends to favour bonds between anions. So any other one that r²SCAN+rVV10 had relaxed was to be repeated too, if by r²SCAN+rVV10's differences of energy it would come within 0.2 eV of being stable in HSE06, within 0.5 eV at a charge that HSE06 hadn't yet run, or within 0.8 eV where it has more such bonds than r²SCAN+rVV10's choice. That added three runs, at a charge of +3, +2 and 0. For the charge of +2, a state with one fewer such bond lies 0.16 eV below the first one that HSE06 ran, and takes its place. r²SCAN+rVV10 had put it 0.18 eV above its own choice. For the charge of 0, a state with one more such bond and no unpaired electron lies 0.15 eV below the first one that HSE06 ran, and takes its place. r²SCAN+rVV10 had put it 0.23 eV above its own choice.", "As the Fermi level rises through the gap, the defect's charge seems to go from +2 to 0, then −1, then −2. (+2/0) isn't settled, and came out 0.13 eV above the valence-band top and 1.52 eV below the conduction-band bottom. It takes more than one electron at once, and there the charge +1 lies at most 0.13 eV higher (which is what a free hole adds to the charge of 0), so the size of any negative U isn't known. (0/−1) isn't settled, and came out 0.43 eV above the valence-band top and 1.21 eV below the conduction-band bottom. (−1/−2) lies 0.79 eV above the valence-band top and 0.86 eV below the conduction-band bottom.", "Counting from the valence-band top, the study from r²SCAN+rVV10's energies, in the same gap, has (+2/0) at 0.05 eV; (0/−1) unsettled at 0.07 eV; (−1/−2) at 0.85 eV. That study's energy at a charge of −1 isn't plain r²SCAN's, whose self-interaction tends to spread a carrier. The trapped hole's energy is taken from its orbital, as calculated in the same structure without that carrier. Not all of that study's levels are settled.", "At a charge of −2, its nearest Se (at first 2.47 Å away) moves about 0.05 Å inwards, and its 3 nearest Te (at first 2.65 Å away) move about 0.2 Å inwards. At a charge of −1, with one unpaired electron and 77% of the atoms' spin on two Te, its nearest Se (at first 2.47 Å away) moves about 0.05 Å inwards, and its 3 nearest Te (at first 2.65 Å away) move by up to 0.6 Å inwards. At a charge of 0, one Te atom nearby moves 1.2 Å towards the site, and then has 2 In at 2.92 Å and 2 Te at 2.99 to 3.55 Å. At a charge of +2, one Te atom nearby moves 1.3 Å towards the site, and then has 1 Te at 2.94 Å and 2 In at 2.95 to 3.01 Å, while one other Te atom moves 0.9 Å away from the site, and 4 atoms have between them formed 2 Te–Te bonds of 2.89 to 2.94 Å.", "With self-interaction taken out, the study in r²SCAN traps a hole 0.85 eV from the valence-band top, at a charge of −1. Methods can differ by half an eV or more on such a carrier, even on one structure.", "At a charge of 0 or above, the vacancy's holes can bond the anions around it in many ways. So further starting structures brought those anions together, or moved one towards the empty site. The most promising new structures, if any, were also relaxed in r²SCAN+rVV10, and count where it finds them clearly lower. A still lower one isn't ruled out. That near the valence-band top, and at so high a charge, (+2/0) may not lie in the gap at all, given the error of the correction for the cell's size."]}, "run_times": {"this_property": ["Our DFT code, r²SCAN single point, 2 runs (7 atoms): 15 s (48 k-points) and 35 s (180 k-points) on 4 vCPUs (AMD EPYC).", "Our DFT code, r²SCAN single point with band energies (7 atoms, 48 k-points, bands at 196 k-points): 14 s on 16 vCPUs (AMD EPYC).", "Our DFT code, r²SCAN single point with band energies (7 atoms, 48 k-points, bands at 22 k-points): 16 s on 4 vCPUs (AMD EPYC).", "Our DFT code, HSE06 single point with band energies (7 atoms, 100 k-points, bands at 3 k-points): 2.4 min on 32 vCPUs (Intel Xeon).", "Our DFT code, r²SCAN single point with band energies (7 atoms, 100 k-points, bands at 4 k-points): 20 s on 4 vCPUs (Intel Xeon).", "Our DFT code, r²SCAN DFPT Γ-point phonons, permittivity and Born charges with their ground state (7 atoms, 120 k-points, 448-point k-mesh for the density and further k-points of its own for the field's response): 4.7 min on 16 vCPUs (Intel Xeon).", "pydefect, finite-size charge corrections, 59 runs: 2 to 4 s each on 4 vCPUs, summing to 2.1 min.", "Its runs, timed or not, include those on the perfect crystal, and the semilocal search for the defect's structures."]}}